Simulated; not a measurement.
{"fragment": "Al(CH3)2Cl", "formula": "AlC2H6Cl", "covered_by": "I*, 6 in the cell, or 5.2 a nm²", "face": "Al₃Sc(111)", "about": "Part of a network of reactions for the thermal atomic layer deposition of Al3Sc on itself. The slab was cut from the crystal at rev-vdW-DF2's lattice (a = 4.094 Å), and is 7.3 Å thick, with its lowest 50% of atoms held and Al and Sc outermost. In rev-vdW-DF2 it had the lowest surface energy of 9 endings of 5 low-index faces that aren't polar, each in its smallest cell, at chemical potentials midway between those of the film's equilibria with its two neighbouring solids. In rev-vdW-DF2's tests of this slab with Cl, CO and an adatom, a finer k-mesh than the energies' moved an energy of adsorption by up to 0.03 eV (2.3%), a wider cell (where the site was the same) by 0.04 eV (2.8%), and more held layers by 0.11 eV (7.6%), where the percentages are of those energies' mean size.", "method": "Plane-wave PAW DFT in our DFT code. rev-vdW-DF2 made the structures and vibrations, from starts that learned potentials proposed, and r²SCAN+rVV10, optB88-vdW and RPBE are single points on those structures. optB88-vdW is close kin to rev-vdW-DF2, so their agreement shows little. RPBE has no dispersion, so it binds large fragments too weakly, to the slab and to each other. A star marks what is adsorbed. Energies are electronic, with no zero-point energy unless they say so. PET-MAD ran with D3 dispersion. The slab is Al48Sc16, with its lowest 32 atoms held, in a cell of 1.16 nm² by 27.5 Å, with a dipole correction. Its k-mesh is 2×2 shifted for structures and 3×3 shifted for energies, which are extrapolated from a Gaussian smearing of 0.2 eV. Each energy had a search for lower electronic states. rev-vdW-DF2's also tested for a magnet, and the other methods have spin only where it found one. In a bond or a structure the slab's atoms are marked (s) and the layer's (l), and z is from the slab's highest atom under the layer alone. Atoms count as bonded within 1.22 times the sum of their covalent radii plus 0.1 Å, and hollows of different stacking aren't told apart. Wavenumbers are with the slab held still, so by the reduced mass the stretch of a bond to one of its atoms is too low, by up to about half where that atom is much the lighter. The layer is held still too, so the stretch of a heavy atom's bond to one of its light atoms can be several times too low. The layer's copies are spectators, and whatever the equation names is added to them. Every structure has that same count, which stay whole on the slab but are arranged anew, and its energy is taken against the layer alone, as its own search arranged it, which needn't be the lowest way. What is added can squeeze the spectators into the rest of a small cell, which can cost more than on a wide face at this coverage. Only a metal atom that is added, bare or in a complex, may bond to spectators, and not if one of its ligands is their like. Any other bond to one counts as another species, and so as another step. Whether such a layer would form, or last at a process's temperature, isn't tested here.", "the_layer_alone_in_rev-vdW-DF2": {"copies_by_their_bonds": {"I to 2 Al and 1 Sc": 4, "I to 1 Al and 1 Sc": 2}}, "known_errors": ["Against 9 binding energies of H, O and small molecules on Ru, Rh and Ir, derived from measurements, the mean absolute error was 0.33 eV (29% of the mean size) in rev-vdW-DF2, 0.49 (43%) in r²SCAN+rVV10, 0.33 (29%) in optB88-vdW and 0.29 (25%) in RPBE. In rev-vdW-DF2, all of them were too strong. RPBE's error is mostly that of NH₃ and two alkanes, which it binds too weakly or not at all. In rev-vdW-DF2, 7 differences between them of over 0.2 eV (0.61 on average) were 25% off, and 100% had the right sign. So rev-vdW-DF2 missed our pass mark (0.2 eV and 25%, with differences under 50% off and 85% right in sign). Trends between faces are barely tested. No measured case had a halogen, a precursor or a large ligand, or was on Mo or a compound.", "In all 26 whole reactions that were checked against tabulated enthalpies (of metal halides, carbonyls and RuO₄), all four methods put the way from the gaseous precursor to the film too far uphill, by a mean 1.6 to 1.9 eV a molecule (47% to 57% of the mean size). Their spread doesn't show this error, and how it's shared among the steps is unknown.", "That check is of clean faces. Among spectators only two values were checked, water's binding among O on Ru and CO's barrier to burning among O on Rh (with 0.44 of a layer, against the measured 0.5), and the mean absolute error was 0.18 eV (20% of the mean size) in rev-vdW-DF2, 0.33 (37%) in r²SCAN+rVV10, 0.18 (21%) in optB88-vdW and 0.27 (30%) in RPBE. These are too few for a pass.", "A lower arrangement may exist. A fragment that is no step's reactant has seldom had such a start.", "Of 161 random states and tops on covered faces, a search twice as long from another seed found one lower by over 0.1 eV for 29 (18%), by 1.12 eV at most, and only a higher one for 25. It found one for 1 of the 2 that had none.", "In 14 random cases with no spin in the narrower cells, VASP's r²SCAN+rVV10 gave the saddles' heights over their two ends within 0.008 eV of this program's on average (1.0% of their mean size), and 0.04 eV at worst."], "search": "The learned potential PET-MAD relaxed 56 starts, and then 48 changes to the lowest. The starts brought the free molecule down onto the layer or into a hole in it, or took its poses from the clean face, so a lower form may lie behind a barrier. Another learned potential relaxed the lowest again. DFT relaxed 6 of the proposed structures.", "reaction": "Al(CH3)2Cl(g) → Al(CH3)2Cl*", "its_energy_eV": {"covered": {"rev-vdW-DF2": -0.88, "r²SCAN+rVV10": -0.97, "optB88-vdW": -1.02, "RPBE": 0.11, "range": "1.13 eV, 152% of their mean size (0.14 eV without RPBE)", "signs": "differ, but only by RPBE's"}, "clean": {"rev-vdW-DF2": -1.43, "r²SCAN+rVV10": -1.5, "optB88-vdW": -1.48, "RPBE": -0.59}}, "rise_from_the_clean_face_eV": {"rev-vdW-DF2": 0.55, "r²SCAN+rVV10": 0.53, "optB88-vdW": 0.46, "RPBE": 0.7, "range": "0.24 eV, 43% of their mean size (0.09 eV without RPBE)", "signs": "agree"}, "entrance": "PET-MAD pressed the molecule through the layer onto the slab and lifted it off in several ways, and DFT relaxed only the highest point of the lowest one or two, with the height of its centre held and springs that keep its bonds from stretching far, which can raise it. A point whose layer then moved by over 0.8 Å is passed over, so the easiest way in may be lower. It lay 2.6 Å from the slab, and at -0.36 eV against the free molecule in rev-vdW-DF2. So no clear barrier over the gas was seen, but the potential may hide one further in. The layer moved by up to 0.6 Å in that relaxation, so a point further in may lie higher.", "in_rev-vdW-DF2": {"bonded": "Cl to 1 Sc; Al to a spectator's I", "bonded_on_the_clean_face": "Al to 2 Al and 1 Sc; Cl to 1 Sc", "bonds_to_the_slab_Å": {"Cl10–Sc(s)": [2.61]}, "own_bonds_Å": {"Al1–C2": 1.96, "Al1–C6": 1.96, "Al1–Cl10": 2.28}, "bader_charge_e": -0.05, "bader_charges_e": {"Al1": 2.24, "C2": -0.72, "C6": -0.71, "Cl10": -0.84}, "work_function_eV": {"the_layer_alone": 4.58, "with_it": 4.57}, "wavenumbers_cm-1": "52 67 81 92 105 119 125 149 176 195 211 322 564 586 612 669 692 710 1177 1181 1393 1394 1399 1405 2924 2928 2992 2996 3012 3018", "to_the_nearest_spectators_Å": ["Al1–I(l) 2.76", "H4–I(l) 3.23", "H9–I(l) 3.23"], "structure_Å": "Al1 0.00 0.00 4.07; C2 1.74 0.82 4.41; H3 2.35 0.17 5.06; H4 2.32 1.01 3.50; H5 1.62 1.79 4.93; C6 -1.28 -0.48 5.47; H7 -0.84 -1.18 6.19; H8 -1.58 0.43 6.02; H9 -2.20 -0.93 5.07; Cl10 -1.14 1.14 2.46; Sc(s) -0.97 0.97 -0.14; I(l) 0.56 -2.37 2.77; I(l) 4.49 -1.03 2.23; I(l) -3.30 -2.37 2.39"}, "doubts": ["Some of these results are doubtful; see the notes after them."], "notes_on_the_results": {"doubts": ["In rev-vdW-DF2 2 of 5 starts of Al(CH3)2Cl* on the clean face didn't stay as they were. The lowest of those became Al(CH3)2* + Cl*, 0.12 eV below the given state, which may be short-lived."]}, "run_times": ["a search for a fragment's layers with the learned potential PET-MAD (76 atoms): 1,589 s on 16 vCPUs (AMD EPYC).", "anneals by molecular dynamics, and relaxations with a learned potential, and not DFT (70 atoms): 92 s on one shared H100.", "relaxations with a learned potential, and not DFT, 2 runs (70 to 80 atoms): 1 to 2 s each on one shared H100.", "rev-vdW-DF2 relaxation of a slab in our DFT code, 11 runs (70 to 80 atoms): 42 to 586 s each on 16 vCPUs (AMD EPYC, Intel Xeon).", "rev-vdW-DF2 single point on a slab in our DFT code, with a search for lower electronic states, 8 runs (70 to 80 atoms): 15 to 522 s each on 16 vCPUs (AMD EPYC, Intel Xeon).", "a search for a fragment's poses with the learned potential PET-MAD (74 atoms): 777 s on 16 vCPUs (AMD EPYC).", "a search for a fragment's poses among spectators with the learned potential PET-MAD (80 atoms): 1,291 s on 16 vCPUs (Intel Xeon).", "r²SCAN+rVV10 single point on a slab in our DFT code, with a search for lower electronic states, 4 runs (70 to 80 atoms): 89 to 168 s each on 16 vCPUs (AMD EPYC, Intel Xeon).", "optB88-vdW single point on a slab in our DFT code, with a search for lower electronic states, 4 runs (70 to 80 atoms): 25 to 101 s each on 16 vCPUs (AMD EPYC, Intel Xeon).", "RPBE single point on a slab in our DFT code, with a search for lower electronic states, 4 runs (70 to 80 atoms): 24 to 72 s each on 16 vCPUs (AMD EPYC, Intel Xeon).", "rev-vdW-DF2 force constants of an adsorbate by finite differences in our DFT code, 2 runs (80 atoms): 431 to 541 s each on 16 vCPUs (Intel Xeon).", "rev-vdW-DF2 relaxation with a molecule's height held in our DFT code, with the learned potential PET-MAD choosing the steps, 2 runs (80 atoms): 232 to 250 s each on 16 vCPUs (Intel Xeon)."]}